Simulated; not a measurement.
{"material": "GaN with Y on 16.7% of the cation sites, stress-free", "series": ["GaN with 8 X on cation sites, in a cell of 48 formula units, stress-free: the element X changes", "Wurtzites with 8 Y on cation sites, in a cell of 48 formula units, stress-free: the host changes", "GaN with n Y on cation sites, in a cell of 48 formula units, stress-free: the number n changes"], "method": "Plane-wave PAW DFT in our DFT code, with static nuclei, in a neutral periodic cell of 48 formula units, Ga40Y8N48. Structures were searched with the learned potential PET-MAD, which also proposed the steps, and relaxed on r²SCAN+rVV10's forces at the k-point (¼, ¼, ¼). Values in r²SCAN, PBEsol and LDA are each relaxed again in that functional, on its own lattice, and HSE06's are single points on the r²SCAN+rVV10 structures. Energies, gaps and charges are taken on four k-points that include Γ, after a search for lower electronic states, which also tries spin in the main method, and in the others if the gap is narrow. A gap is between the last filled and the first empty level there, a defect's included. The smooth cutoff is centred at 570 eV, or 510 eV in HSE06. The cell's size and c/a are free, and it keeps its hexagonal or cubic shape. The cations are in one fixed quasi-random arrangement. Coordinations are Hoppe's effective ones, with their weighted bond lengths. The layered structure is the wurtzite's own cell, relaxed with each column's mean buckling held at zero, so it needn't be a minimum. Rock salt and zinc blende have a quasi-random arrangement of their own. Two cells' levels are lined up by the mean electrostatic potential at their N atoms. There is no vibrational, surface or interface energy.", "known_errors": ["The checks against measurements give mean differences, for r²SCAN+rVV10 unless another method is named. Our marks were set beforehand. A value's is in brackets, and changes between compositions or stresses have to be within 50% of their size, with 80% going the right way.", "The lattice constant a, against AlScN and GaScN films: 0.8% off on 13 values (mark 1%); the changes are 31% off; 9 of 9 go the right way. This met our marks.", "The ratio c/a, against AlScN, AlBN, GaScN and ZnMgO films: 0.9% off on 20 values (mark 1.5%); the changes are 33% off; 12 of 12 go the right way. This met our marks.", "The HSE06 gap, against AlScN, AlBN, AlYN and ZnMgO films: 12% off on 13 values (mark 10%); the changes are 39% off; 7 of 8 go the right way. This missed our marks.", "The dopant's share past which rock salt is lower than wurtzite, against where it first appears in films: 33% off on 4 values (mark 25%). This missed our marks. It's 49% against 35 to 40% in AlScN, 37% against 58% in ZnMgO, and 19% against 30% in AlCrN.", "Other dopants weren't checked, nor the effects of vacancies or strain.", "VASP's r²SCAN+rVV10 differs by 1% on 7 energies (of 339 meV per formula unit on average).", "In undoped crystals, on 33 energies (of 350 meV per formula unit on average), the differences from the RPA are 3% for r²SCAN+rVV10, 5% for r²SCAN, 9% for PBEsol, 6% for LDA and 4% for HSE06.", "A doped cell's stress-free phases are searched twice, the second time harder. So a lower form may remain.", "Another quasi-random arrangement of the dopants changed 36 energies between phases by 5% on average, and 27 meV per formula unit at most."], "doubts": ["Some of these results are doubtful; see the notes after them."], "energy_over_the_wurtzite_phase_meV_per_formula_unit": {"layered hexagonal (held flat)": {"r²SCAN+rVV10": 358.5, "r²SCAN": 364.9, "PBEsol": 331.8, "LDA": 344.3, "HSE06": 360.5, "methods_agree_on_the_sign": "yes"}, "rock salt": {"r²SCAN+rVV10": 622.7, "PBEsol": 585.2, "LDA": 595.3, "HSE06": 678.5, "methods_agree_on_the_sign": "yes among these, but there is no value in r²SCAN"}, "zinc blende": {"r²SCAN+rVV10": 48.0, "r²SCAN": 48.0, "PBEsol": 43.1, "LDA": 43.2, "HSE06": 53.1, "methods_agree_on_the_sign": "yes"}}, "lowest_of_these": {"r²SCAN+rVV10": "wurtzite", "r²SCAN": "wurtzite", "PBEsol": "wurtzite", "LDA": "wurtzite", "HSE06": "wurtzite"}, "changes": {"from": "GaN, stress-free", "the layered hexagonal (held flat) phase's energy over the wurtzite phase's, in meV per formula unit": {"r²SCAN+rVV10": -131.7, "r²SCAN": -130.5, "PBEsol": -136.3, "LDA": -142.7, "HSE06": -129.2, "methods_agree_on_the_sign": "yes"}, "the rock salt phase's energy over the wurtzite phase's, in meV per formula unit": {"r²SCAN+rVV10": -268.6, "PBEsol": -275.3, "LDA": -285.3, "HSE06": -276.6, "methods_agree_on_the_sign": "yes among these, but there is no value in r²SCAN"}, "the zinc blende phase's energy over the wurtzite phase's, in meV per formula unit": {"r²SCAN+rVV10": 34.3, "r²SCAN": 34.0, "PBEsol": 31.5, "LDA": 32.4, "HSE06": 34.2, "methods_agree_on_the_sign": "yes"}, "the wurtzite phase's gap, in eV": {"r²SCAN+rVV10": -0.04, "r²SCAN": -0.03, "PBEsol": 0.0, "LDA": -0.06, "HSE06": -0.1, "methods_agree_on_the_sign": "too close to tell"}, "the wurtzite phase's last filled and first empty levels, in eV": {"HSE06": [-0.38, -0.48]}}, "phases": {"wurtzite": {"search": "PET-MAD relaxed 51 starts, of which 51 kept this phase, and r²SCAN+rVV10 refined 2.", "r²SCAN+rVV10": {"a_A": 3.284, "c_A": 5.246, "c_over_a": 1.597, "mean_u": 0.3821, "least_and_most_buckling_of_a_column_A": [0.3, 0.71], "volume_per_cation_site_A3": 24.51, "by_element": {"Ga": {"coordination": 4.0, "bond_A": 1.959, "bader_charge_e": 1.64}, "Y": {"coordination": 4.0, "bond_A": 2.214, "bader_charge_e": 2.0}, "N": {"coordination": 3.8, "bond_A": 1.978, "bader_charge_e": -1.7}}}, "r²SCAN": {"a_A": 3.292, "c_A": 5.258}, "PBEsol": {"a_A": 3.287, "c_A": 5.25}, "LDA": {"a_A": 3.257, "c_A": 5.204}, "gap_eV": {"r²SCAN+rVV10": 2.33, "r²SCAN": 2.33, "PBEsol": 1.89, "LDA": 2.07, "HSE06": 3.16}}, "layered hexagonal (held flat)": {"r²SCAN+rVV10": {"a_A": 3.42, "c_A": 4.743, "c_over_a": 1.387, "mean_u": 0.5, "least_and_most_buckling_of_a_column_A": [0.0, 0.0], "volume_per_cation_site_A3": 24.01, "by_element": {"Ga": {"coordination": 3.6, "bond_A": 1.964, "bader_charge_e": 1.66}, "Y": {"coordination": 4.7, "bond_A": 2.239, "bader_charge_e": 2.0}, "N": {"coordination": 3.5, "bond_A": 1.988, "bader_charge_e": -1.72}}}, "r²SCAN": {"a_A": 3.42, "c_A": 4.788}, "PBEsol": {"a_A": 3.426, "c_A": 4.729}, "LDA": {"a_A": 3.397, "c_A": 4.682}, "gap_eV": {"r²SCAN+rVV10": 1.59, "r²SCAN": 1.58, "PBEsol": 1.16, "LDA": 1.37, "HSE06": 2.36}, "last_filled_and_first_empty_levels'_shifts_from_the_wurtzite_phase_eV": {"HSE06": [0.68, -0.13]}}, "rock salt": {"search": "PET-MAD relaxed 67 starts, of which 55 kept this phase, and r²SCAN+rVV10 refined 8.", "r²SCAN+rVV10": {"a_A": 4.423, "volume_per_cation_site_A3": 21.64, "by_element": {"Ga": {"coordination": 4.5, "bond_A": 2.042, "bader_charge_e": 1.66}, "Y": {"coordination": 5.7, "bond_A": 2.36, "bader_charge_e": 2.04}, "N": {"coordination": 4.3, "bond_A": 2.068, "bader_charge_e": -1.72}}}, "PBEsol": {"a_A": 4.421}, "LDA": {"a_A": 4.382}, "gap_eV": {"r²SCAN+rVV10": 1.76, "PBEsol": 1.35, "LDA": 1.54, "HSE06": 2.49}, "last_filled_and_first_empty_levels'_shifts_from_the_wurtzite_phase_eV": {"HSE06": [0.58, -0.09]}}, "zinc blende": {"search": "PET-MAD relaxed 51 starts, of which 51 kept this phase, and r²SCAN+rVV10 refined 2.", "r²SCAN+rVV10": {"a_A": 4.613, "volume_per_cation_site_A3": 24.54, "by_element": {"Ga": {"coordination": 4.0, "bond_A": 1.961, "bader_charge_e": 1.62}, "Y": {"coordination": 4.0, "bond_A": 2.207, "bader_charge_e": 1.97}, "N": {"coordination": 3.8, "bond_A": 1.98, "bader_charge_e": -1.68}}}, "r²SCAN": {"a_A": 4.623}, "PBEsol": {"a_A": 4.617}, "LDA": {"a_A": 4.575}, "gap_eV": {"r²SCAN+rVV10": 2.24, "r²SCAN": 2.24, "PBEsol": 1.8, "LDA": 1.99, "HSE06": 3.08}, "last_filled_and_first_empty_levels'_shifts_from_the_wurtzite_phase_eV": {"HSE06": [-0.05, -0.13]}}}, "r²SCAN+rVV10_structure_of_the_wurtzite_phase": {"cell_A": [[9.853, 0.0, 0.0], [0.0, 11.378, 0.0], [0.0, 0.0, 10.493]], "fractional_positions": {"Ga": "0.0020 0.0008 0.9998; 0.1626 0.2470 0.9980; 0.9975 0.1624 0.2489; 0.1614 0.4082 0.2473; 0.9930 0.9999 0.5004; 0.1558 0.2501 0.4993; 0.9970 0.1667 0.7495; 0.1633 0.4102 0.7526; 0.0084 0.5042 0.9964; 0.1569 0.7560 0.0023; 0.0030 0.6749 0.2505; 0.1570 0.9248 0.2480; 0.9942 0.4996 0.5070; 0.1554 0.7563 0.5006; 0.9963 0.6679 0.7490; 0.1572 0.9213 0.7533; 0.3278 0.9994 0.0024; 0.4987 0.2517 0.0053; 0.3289 0.1741 0.2455; 0.5084 0.4018 0.2518; 0.5061 0.2438 0.4950; 0.3287 0.1588 0.7527; 0.3299 0.4899 0.0148; 0.4980 0.7526 0.9987; 0.5040 0.9262 0.2530; 0.5084 0.7533 0.5080; 0.4988 0.9192 0.7496; 0.8338 0.2517 0.9948; 0.6705 0.1604 0.2547; 0.6750 0.9970 0.5026; 0.8336 0.2498 0.5054; 0.6689 0.1639 0.7441; 0.8406 0.4193 0.7545; 0.6645 0.4997 0.0000; 0.8436 0.7502 0.9973; 0.8395 0.9200 0.2537; 0.6766 0.5003 0.5110; 0.8350 0.7492 0.5061; 0.6759 0.6725 0.7534; 0.8412 0.9146 0.7476", "Y": "0.3317 0.0042 0.4906; 0.5064 0.4020 0.7491; 0.3258 0.6725 0.2331; 0.3288 0.4917 0.4798; 0.3269 0.6708 0.7541; 0.6682 0.0022 0.9924; 0.8448 0.4127 0.2470; 0.6694 0.6741 0.2488", "N": "0.9973 0.0046 0.1865; 0.1584 0.2464 0.1844; 0.9946 0.1633 0.4385; 0.1336 0.4056 0.4305; 0.9975 0.0052 0.6874; 0.1635 0.2453 0.6895; 0.9979 0.1655 0.9363; 0.1671 0.4119 0.9413; 0.0253 0.5166 0.1797; 0.1463 0.7698 0.1838; 0.9967 0.6634 0.4397; 0.1439 0.9138 0.4319; 0.0039 0.5006 0.6947; 0.1436 0.7633 0.6856; 0.0035 0.6656 0.9346; 0.1646 0.9193 0.9412; 0.3304 0.0057 0.1971; 0.5043 0.2391 0.1909; 0.3289 0.1932 0.4293; 0.5283 0.4058 0.4421; 0.3265 0.9949 0.7015; 0.4964 0.2185 0.6772; 0.3323 0.1668 0.9423; 0.4950 0.4172 0.9581; 0.3360 0.4743 0.2075; 0.5006 0.7755 0.1785; 0.3323 0.6872 0.4545; 0.5209 0.9114 0.4383; 0.3204 0.4885 0.6892; 0.5181 0.7584 0.6928; 0.3271 0.6606 0.9751; 0.4798 0.9102 0.9334; 0.6719 0.9994 0.2031; 0.8321 0.2301 0.1800; 0.6728 0.1618 0.4423; 0.8338 0.4151 0.4582; 0.6725 0.9976 0.6962; 0.8332 0.2523 0.6925; 0.6637 0.1896 0.9277; 0.8384 0.4203 0.9461; 0.6550 0.4919 0.1826; 0.8518 0.7622 0.1820; 0.6698 0.6640 0.4592; 0.8348 0.9127 0.4425; 0.6854 0.5099 0.6973; 0.8372 0.7520 0.6916; 0.6689 0.6692 0.9452; 0.8534 0.9086 0.9316"}}, "notes_on_the_results": {"doubts": ["In r²SCAN, the rock salt phase distorted past our own limit of 0.40 Å rms. It ended 0.40 Å rms from that lattice's sites."]}, "run_times": ["one phase's search with PET-MAD, and its r²SCAN+rVV10 relaxations in our DFT code, 3 runs (96 atoms): 162 to 625 s each on 4 vCPUs (AMD EPYC).", "one phase's search with PET-MAD, and its r²SCAN+rVV10 relaxations in our DFT code, 3 runs (96 atoms): 152 to 572 s each on 8 vCPUs (AMD EPYC).", "one route's r²SCAN+rVV10 relaxations and elastic bands in our DFT code, with starts and steps from PET-MAD (96 atoms): 827 s on 4 vCPUs (AMD EPYC).", "r²SCAN+rVV10 single points in our DFT code, with a search for lower electronic states and Bader charges (96 atoms): 644 s on 8 vCPUs (AMD EPYC).", "the phases, bands and saddle relaxed again in r²SCAN, in our DFT code, with steps from PET-MAD (96 atoms): 730 s on 4 vCPUs (AMD EPYC).", "r²SCAN single points in our DFT code, with a search for lower electronic states (96 atoms): 244 s on 8 vCPUs (AMD EPYC).", "the phases, bands and saddle relaxed again in PBEsol, in our DFT code, with steps from PET-MAD (96 atoms): 476 s on 4 vCPUs (AMD EPYC).", "PBEsol single points in our DFT code, with a search for lower electronic states (96 atoms): 101 s on 8 vCPUs (AMD EPYC).", "the phases, bands and saddle relaxed again in LDA, in our DFT code, with steps from PET-MAD (96 atoms): 719 s on 4 vCPUs (AMD EPYC).", "LDA single points in our DFT code, with a search for lower electronic states (96 atoms): 71 s on 8 vCPUs (AMD EPYC).", "HSE06 single points in our DFT code, with a search for lower electronic states (96 atoms): 46 s on one H200."]}